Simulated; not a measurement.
{"material": "amorphous Nb₀.₈B₀.₂O₂.₃ on GaN", "family": "amorphous insulators on GaN and silicon carbide", "design": {"channel": "GaN", "host": "Nb", "guest": "B", "share": 0.2, "nitrogen": 0}, "what": "one cell of amorphous Nb₀.₈B₀.₂O₂.₃", "formula": "Nb24B6O69", "method": "Quenched from the melt with the learned potential PET-MAD, which also gave the vibrations, and relaxed with its cell in r²SCAN (our DFT code). The gap with vibrations is from one snapshot, so its difference from the gap at rest is noisy. A gap is at Γ. It passes over one filled level for every 20 anions, and up to as many empty ones that are spread over fewer than ten atoms. The number of empty levels that are passed over is 0 in r²SCAN, 0 in HSE06, and in dielectric-dependent PBE0 0 at rest and 1 in the snapshot. So those four gaps may not all end on the same level. With no empty level passed over in each, and the same filled ones, the gaps would be 3.42, 4.48, 5.41 and 5.13 eV. Our DFT code is version 0.2.0, and VASP is version 6.6.1, in our patched build r10. PET-MAD gives forces in two ways, as the gradient of its energy and by a quicker direct prediction, which needn't agree with it. This cell was quenched with the gradient, and the glasses in the method's own check against measurements with the direct forces. The optical permittivity is from r²SCAN in VASP.", "check_against_measurements": {"summary": "Barriers for holes were compared with 18 photoemission values from three groups, mostly of simple oxides on GaN. A change of insulator within one group's values was 0.63 eV off, against 1.03 eV for predicting no change, but among the metal oxides alone it was hardly better than predicting no change. Barriers for electrons failed the same check (1.6 eV off, no better than no change), and oxynitrides, the interface's own dipole and the other properties are unchecked.", "properties": {"barrier for holes": {"bar": "missed, with an error in a change of 0.63 eV, where 0.5 was allowed and predicting no change gives 1.03", "least_change_taken_as_resolved": "0.65 eV"}}, "failed": {"barrier for electrons": "an error in a change of 1.63 eV, against a bar of 0.50 and 1.60 for predicting no change"}}, "known_limit": "Against 12 measured cases on GaN and SiC, ten of this method's conduction edges were within about 0.8 eV, as often high as low. MgO's was about 3 eV too low, and that of an oxide of Al and Ti 1.5 eV too high. So a change in the barrier for electrons between insulators was no better than predicting none.", "caveats": ["By our own rule, a cell is partly crystallised if its cations' strongest Bragg peak is over half a perfect crystal's. Glassy ones have 0.15 to 0.4 of it, and some lie between.", "The hybrid's gaps of these glasses can miss those of real films by about 2 eV either way. Silica's is 9.9 eV against a measured 8.9 (Afanas'ev and Stesmans, 2000), and MgO's barriers on GaN are 2.3 eV for holes and 0.1 for electrons, against a measured 1.2 and 2.8 (Supardan and colleagues, 2019)."], "quench_ps": 13.8, "partly_crystallised": false, "density_g_cm3": 3.567, "optical_permittivity_zz": 3.728, "gap_ev": {"r2scan": 3.421, "hse06": 4.48, "dielectric_dependent_pbe0": 5.413, "dielectric_dependent_pbe0_with_vibrations": 5.318}, "cations": {"B": {"anions_around": 3.0, "median_bond_angstrom": 1.367}, "Nb": {"anions_around": 5.292, "median_bond_angstrom": 1.936}}, "largest_force_left_ev_angstrom": 0.039, "structure_from_learned_potential": {"lattice_angstrom": [[11.724, 0.0, 0.0], [0.0, 11.724, 0.0], [0.0, 0.0, 11.724]], "sites_fractional": [["O", 0.0978, 0.435, 0.3393], ["Nb", 0.2874, 0.2789, 0.1352], ["O", 0.3589, 0.7591, 0.3032], ["O", 0.8905, 0.195, 0.3196], ["Nb", 0.7476, 0.4632, 0.7467], ["O", 0.3649, 0.5928, 0.1598], ["O", 0.5375, 0.8576, 0.8177], ["Nb", 0.409, 0.591, 0.3211], ["O", 0.0272, 0.0565, 0.3724], ["O", 0.4918, 0.6611, 0.9615], ["Nb", 0.0787, 0.1664, 0.6271], ["O", 0.2121, 0.8111, 0.7762], ["O", 0.1407, 0.3105, 0.536], ["O", 0.2694, 0.4751, 0.7196], ["O", 0.1837, 0.2276, 0.7441], ["Nb", 0.0308, 0.9758, 0.2296], ["Nb", 0.4459, 0.4617, 0.7229], ["Nb", 0.6465, 0.9906, 0.8015], ["O", 0.3573, 0.4648, 0.9295], ["Nb", 0.4466, 0.5296, 0.0392], ["O", 0.0985, 0.6449, 0.197], ["O", 0.8487, 0.408, 0.8607], ["O", 0.4922, 0.4447, 0.5856], ["B", 0.2603, 0.0035, 0.5436], ["O", 0.4411, 0.9868, 0.3613], ["O", 0.8339, 0.2219, 0.0067], ["O", 0.953, 0.7594, 0.9229], ["O", 0.5747, 0.869, 0.544], ["O", 0.2196, 0.2439, 0.2816], ["O", 0.662, 0.7957, 0.3514], ["O", 0.1981, 0.4146, 0.1332], ["O", 0.1697, 0.6823, 0.6103], ["B", 0.092, 0.5156, 0.9177], ["O", 0.9007, 0.5102, 0.238], ["O", 0.3721, 0.2953, 0.4442], ["O", 0.5533, 0.0461, 0.9393], ["O", 0.2578, 0.2434, 0.9778], ["O", 0.2065, 0.7653, 0.0151], ["O", 0.9582, 0.1764, 0.5153], ["O", 0.8482, 0.6002, 0.748], ["Nb", 0.5239, 0.0639, 0.091], ["Nb", 0.6147, 0.7185, 0.5061], ["B", 0.4822, 0.2628, 0.4304], ["O", 0.7427, 0.6211, 0.47], ["O", 0.4065, 0.3131, 0.7761], ["O", 0.7199, 0.2987, 0.7391], ["Nb", 0.5245, 0.0237, 0.5172], ["O", 0.5253, 0.1841, 0.5032], ["Nb", 0.857, 0.7489, 0.801], ["Nb", 0.8351, 0.2418, 0.8373], ["O", 0.0728, 0.0105, 0.6842], ["O", 0.9956, 0.3375, 0.132], ["O", 0.4394, 0.9197, 0.1275], ["O", 0.7639, 0.8854, 0.7671], ["O", 0.6256, 0.6828, 0.6633], ["O", 0.5968, 0.5032, 0.7998], ["O", 0.3021, 0.4989, 0.3877], ["Nb", 0.8922, 0.233, 0.1536], ["B", 0.8189, 0.443, 0.2809], ["O", 0.7102, 0.7067, 0.8839], ["O", 0.7666, 0.3588, 0.2085], ["O", 0.5897, 0.052, 0.6716], ["B", 0.9557, 0.1445, 0.4029], ["O", 0.8748, 0.9278, 0.2866], ["O", 0.202, 0.1031, 0.5368], ["O", 0.652, 0.9938, 0.1706], ["O", 0.5982, 0.2151, 0.1227], ["Nb", 0.3519, 0.907, 0.2585], ["O", 0.5466, 0.2934, 0.3381], ["O", 0.7728, 0.4589, 0.5875], ["O", 0.7827, 0.4398, 0.3899], ["O", 0.011, 0.8476, 0.1329], ["O", 0.9659, 0.796, 0.6817], ["O", 0.5913, 0.4597, 0.0667], ["Nb", 0.5919, 0.3554, 0.1959], ["O", 0.4197, 0.3637, 0.1473], ["Nb", 0.1147, 0.8537, 0.6618], ["O", 0.3733, 0.0039, 0.5704], ["Nb", 0.5661, 0.7054, 0.8214], ["O", 0.7561, 0.0978, 0.844], ["O", 0.1942, 0.9529, 0.2427], ["O", 0.1266, 0.6059, 0.8495], ["O", 0.9928, 0.096, 0.1368], ["O", 0.9594, 0.2081, 0.7487], ["Nb", 0.0623, 0.4916, 0.1964], ["Nb", 0.2415, 0.6405, 0.7385], ["Nb", 0.2538, 0.3278, 0.8398], ["Nb", 0.0709, 0.723, 0.0473], ["O", 0.6717, 0.0276, 0.4201], ["B", 0.768, 0.5089, 0.4824], ["O", 0.4805, 0.6566, 0.4598], ["O", 0.41, 0.6388, 0.7431], ["O", 0.5365, 0.5096, 0.2837], ["O", 0.0401, 0.5481, 0.0172], ["O", 0.2028, 0.9016, 0.5308], ["Nb", 0.2224, 0.3474, 0.4107], ["O", 0.117, 0.4081, 0.888], ["Nb", 0.7179, 0.9338, 0.3051], ["O", 0.3862, 0.1358, 0.1342]]}, "structure_after_r2scan": {"lattice_angstrom": [[11.456, 0.334, 0.474], [0.334, 11.964, 0.021], [0.474, 0.021, 11.572]], "sites_fractional": [["O", 0.0914, 0.461, 0.3384], ["Nb", 0.285, 0.2919, 0.1285], ["O", 0.3735, 0.7569, 0.3106], ["O", 0.8909, 0.1923, 0.3215], ["Nb", 0.7514, 0.468, 0.7537], ["O", 0.3575, 0.5891, 0.1763], ["O", 0.5325, 0.8692, 0.8138], ["Nb", 0.409, 0.5897, 0.3326], ["O", 0.999, 0.0267, 0.3665], ["O", 0.4828, 0.6715, 0.9724], ["Nb", 0.0794, 0.1674, 0.6204], ["O", 0.1784, 0.8221, 0.8012], ["O", 0.1229, 0.3171, 0.5371], ["O", 0.272, 0.4818, 0.736], ["O", 0.1888, 0.2264, 0.735], ["Nb", 0.0421, 0.9626, 0.2141], ["Nb", 0.4517, 0.4658, 0.7349], ["Nb", 0.6461, 0.9965, 0.8014], ["O", 0.3697, 0.4664, 0.9344], ["Nb", 0.4454, 0.5352, 0.0414], ["O", 0.0776, 0.6563, 0.1775], ["O", 0.8449, 0.4072, 0.8671], ["O", 0.511, 0.4552, 0.5941], ["B", 0.2741, 0.0052, 0.5525], ["O", 0.4454, 0.9844, 0.3753], ["O", 0.8462, 0.22, 0.0124], ["O", 0.9382, 0.7592, 0.9361], ["O", 0.581, 0.8658, 0.5413], ["O", 0.2108, 0.2668, 0.2824], ["O", 0.6688, 0.7876, 0.3403], ["O", 0.1945, 0.43, 0.1245], ["O", 0.1924, 0.6971, 0.6292], ["B", 0.0621, 0.5103, 0.9074], ["O", 0.8823, 0.5106, 0.2383], ["O", 0.3625, 0.3007, 0.4467], ["O", 0.5389, 0.0503, 0.9388], ["O", 0.2604, 0.2509, 0.9731], ["O", 0.2242, 0.6789, 0.9544], ["O", 0.964, 0.164, 0.5108], ["O", 0.8483, 0.6013, 0.752], ["Nb", 0.5234, 0.0691, 0.0945], ["Nb", 0.6187, 0.7149, 0.5026], ["B", 0.474, 0.2583, 0.4242], ["O", 0.7529, 0.6127, 0.4683], ["O", 0.4123, 0.3159, 0.7711], ["O", 0.7124, 0.3099, 0.7521], ["Nb", 0.5331, 0.0219, 0.5216], ["O", 0.5187, 0.1772, 0.4924], ["Nb", 0.8566, 0.7452, 0.8063], ["Nb", 0.8257, 0.2431, 0.8456], ["O", 0.0712, 0.0155, 0.6829], ["O", 0.0049, 0.3375, 0.143], ["O", 0.443, 0.9275, 0.1377], ["O", 0.7676, 0.889, 0.7768], ["O", 0.6221, 0.6851, 0.664], ["O", 0.5955, 0.5153, 0.8114], ["O", 0.2935, 0.5094, 0.4074], ["Nb", 0.9057, 0.2317, 0.1573], ["B", 0.8069, 0.4365, 0.2835], ["O", 0.6994, 0.7163, 0.8842], ["O", 0.7662, 0.3555, 0.2088], ["O", 0.6069, 0.0545, 0.6631], ["B", 0.9492, 0.1287, 0.4007], ["O", 0.8885, 0.8972, 0.2407], ["O", 0.2114, 0.1017, 0.527], ["O", 0.6556, 0.991, 0.1637], ["O", 0.6026, 0.2136, 0.1085], ["Nb", 0.3602, 0.9049, 0.2774], ["O", 0.5422, 0.2858, 0.3274], ["O", 0.7932, 0.458, 0.5925], ["O", 0.772, 0.4269, 0.3966], ["O", 0.0797, 0.8585, 0.0854], ["O", 0.9664, 0.7973, 0.6819], ["O", 0.5954, 0.4602, 0.0608], ["Nb", 0.5919, 0.3515, 0.1852], ["O", 0.4186, 0.3662, 0.1454], ["Nb", 0.1151, 0.8586, 0.6669], ["O", 0.381, 0.0105, 0.5962], ["Nb", 0.5545, 0.7171, 0.8234], ["O", 0.7456, 0.1056, 0.8482], ["O", 0.2009, 0.9468, 0.2576], ["O", 0.0792, 0.5948, 0.8262], ["O", 0.0137, 0.0946, 0.1376], ["O", 0.9561, 0.2122, 0.7484], ["Nb", 0.0494, 0.5022, 0.1926], ["Nb", 0.233, 0.6469, 0.7688], ["Nb", 0.2486, 0.3261, 0.8278], ["Nb", 0.0786, 0.714, 0.0201], ["O", 0.6888, 0.0119, 0.4089], ["B", 0.7737, 0.501, 0.4863], ["O", 0.4865, 0.6533, 0.4644], ["O", 0.4043, 0.6427, 0.7608], ["O", 0.5376, 0.5001, 0.2847], ["O", 0.0173, 0.5477, 0.0149], ["O", 0.2277, 0.9033, 0.5395], ["Nb", 0.2127, 0.3643, 0.4123], ["O", 0.1032, 0.4046, 0.8849], ["Nb", 0.7271, 0.9189, 0.2872], ["O", 0.3827, 0.1463, 0.1433]]}, "run_times": ["r²SCAN and HSE06 on the channel's crystal in our DFT code (4 atoms): 11 s on 16 vCPUs (Intel Xeon).", "melt and quench of the insulator on the channel with PET-MAD, 10 runs (289 atoms): 1,001 to 1,635 s each on 16 vCPUs (AMD EPYC, Intel Xeon).", "r²SCAN relaxation of the stack in our DFT code, 10 runs (379 atoms): 459 to 835 s each on 16 vCPUs (AMD EPYC, Intel Xeon).", "melt, quench and vibrations of the glass with PET-MAD, on its energy's gradient, 6 runs (99 atoms): 3,394 to 3,894 s each on 4 vCPUs (AMD EPYC).", "r²SCAN relaxation of the glass in our DFT code, 6 runs (99 atoms): 163 to 403 s each on 16 vCPUs (AMD EPYC).", "levels of the glass in our DFT code, once with HSE06 and twice with dielectric-dependent PBE0, 6 runs (99 atoms): 235 to 502 s each on 16 vCPUs (AMD EPYC)."]}